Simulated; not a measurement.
{"material": "NbAl₃ on Ga₂AsP(110)", "family": "metallic compounds on III–V and II–VI semiconductors", "design": {"semiconductor": "Ga2AsP", "face": "(110)", "contact": "NbAl3"}, "name": "NbAl₃ on Ga₂AsP(110)", "semiconductor": "Ga2AsP", "semiconductor_face": "(110)", "contact": "NbAl3", "contact_structure": "D0₂₂", "contact_space_group": "I4/mmm", "spin": "none, so any magnetic order is left out", "terminating_element": null, "segregated_element": null, "method": "Periodic cells of alternating semiconductor and contact, each with two interfaces and its own orientation of the contact, which takes the strain. The learned potential PET-MAD chose each cell's endings and arrangement. Our DFT code then relaxed all but the semiconductor's middle in r²SCAN (PAW, 480 eV). A barrier joins r²SCAN's Fermi level to the bulk's HSE06 band edges through the electrostatic potential in that middle, with spin–orbit coupling in the valence edge. It and the interface energy are means of the cell's two interfaces. The interface energy is against the bulk semiconductor and the strained contact, whose strain energy is the learned potential's, at the chemical potentials given, which are in the middle of any range that is left free, and against the pure element for any added atoms. That with no reservoir has each cell at the potentials that favour it least, of those that the two crystals allow with the difference between the two mixed elements held as given. A relaxation has settled once its forces are under 0.12 eV/Å and the next step promises under 0.03 eV, or once they are under 0.35 eV/Å and two steps have gained under 0.03 eV.", "check_against_measurements": {"summary": "This method failed its comparison with measurements on such contacts. Against 47 published barriers of cleanly laid contacts on III–V crystals, nearly all pure metals and two on an antimony-covered face, it was 0.30 eV off (root mean square), and 0.19 eV too low on average. The difference between two contacts on one crystal was 0.22 eV off, which is worse than the 0.17 eV of predicting none, though the difference between two semiconductors under one metal did beat that. These compounds, the ordered alloys and interface energies are unchecked. So these values are this method's, and aren't known to be a real contact's.", "properties": {}}, "notes": ["arsenic's chemical potential is against its layers as r²SCAN relaxed them, which lie much further apart than in grey arsenic", "every interface is clean and at 0 K; the search lets the outer 3 to 4 Å of each crystal mix, which for a reactive metal can take up most or all of the contact, as that may be only 11 Å thick", "the search is short and can miss the lowest arrangement, and the barriers have no image lowering or band bending", "the k-mesh is shifted to leave out the zone's centre, so states at a band's very edge aren't sampled; a negative barrier means that the Fermi level lies in the band, and its size is rough", "VASP supplied the band edges' small steps from the k-mesh to the true extrema, and the spin–orbit shift", "the two mixed elements' chemical potentials differ as the energies of formation of GaAs and GaP do, or as nearly as the contact allows", "Ga₂AsP is an ordered crystal, which stands for the alloy with equal parts"], "electron_barrier_eV": 0.82, "hole_barrier_eV": 0.99, "hse06_band_gap_eV": 1.81, "interface_energy_J_per_m2": 1.44, "interface_energy_with_no_reservoir_J_per_m2": 1.68, "values_are": "means over the cells", "cells_without_a_result": 0, "barrier_standard_error_eV": 0.1, "barrier_standard_error_is": "from these cells' scatter", "chemical_potentials_against_the_elements_eV": {"Ga": -0.44, "As": -0.44, "P": -0.59, "Nb": -0.96, "Al": -0.32}, "cells": [{"contact_face": "(112)", "contact_strains_percent": [3.3, 2.6], "area_angstrom2": 87.4, "formula": "Al54As28Ga52Nb18P24", "electron_barrier_eV": 0.72, "hole_barrier_eV": 1.09, "interface_energy_J_per_m2": 1.34, "k_mesh": [6, 2, 1], "largest_force_eV_per_angstrom": 0.088, "relaxation_settled": true, "thickest_mixed_layer_angstrom": 0.0, "contact_atoms": 72, "contact_atoms_over_3.6_angstrom_from_the_semiconductors": 48, "structure_from_the_learned_potential": {"lattice_angstrom": [[0.0, 5.561, 0.0], [-15.722, 0.0, 0.0], [5.546, 2.784, 39.533]], "species": ["Al", "Al", "Al", "Al", "Al", "Al", "Al", "Al", "Al", "Nb", "Nb", "Nb", "Al", "Nb", "Al", "Al", "Al", "Al", "Al", "Nb", "Nb", "Al", "Al", "Al", "As", "Ga", "As", "Ga", "Ga", "As", "Ga", "As", "P", "P", "Ga", "P", "Ga", "Ga", "P", "Ga", "Ga", "Ga", "Ga", "Ga", "As", "As", "As", "As", "Ga", "P", "Ga", "P", "Ga", "P", "Ga", "P", "As", "Ga", "As", "Ga", "As", "Ga", "As", "Ga", "Ga", "P", "Ga", "P", "Ga", "P", "Ga", "P", "As", "Ga", "As", "Ga", "As", "Ga", "As", "Ga", "Ga", "P", "Ga", "P", "Ga", "P", "Ga", "P", "As", "Ga", "As", "Ga", "As", "Ga", "As", "Ga", "Ga", "P", "Ga", "P", "Ga", "P", "Ga", "P", "As", "As", "As", "As", "Ga", "Ga", "Ga", "Ga", "Ga", "P", "Ga", "Ga", "P", "Ga", "P", "P", "As", "Ga", "As", "Ga", "Ga", "As", "Ga", "As", "Al", "Al", "Al", "Nb", "Nb", "Al", "Al", "Al", "Al", "Al", "Nb", "Al", "Nb", "Nb", "Nb", "Al", "Al", "Al", "Al", "Al", "Al", "Al", "Al", "Al", "Al", "Al", "Al", "Al", "Al", "Al", "Al", "Al", "Al", "Nb", "Nb", "Nb", "Al", "Al", "Al", "Al", "Al", "Al", "Al", "Al", "Al", "Nb", "Nb", "Nb"], "cartesian_positions_angstrom": [[-13.622, 1.782, -16.444], [-0.504, 3.147, -16.46], [-13.644, 4.543, -16.426], [-3.139, 4.518, -16.383], [-10.989, 3.223, -16.42], [-8.394, 1.829, -16.336], [-3.106, 1.759, -16.362], [-5.714, 3.125, -16.361], [-8.382, 4.584, -16.306], [-0.48, 0.369, -16.357], [-10.988, 0.435, -16.308], [-5.711, 0.351, -16.244], [-12.156, 1.879, -14.248], [-14.753, 3.13, -14.242], [-1.571, 4.51, -14.207], [-1.576, 1.755, -14.166], [-6.801, 1.77, -14.111], [-12.211, 4.607, -14.148], [-6.816, 4.505, -14.118], [-4.189, 3.082, -14.083], [-9.589, 3.283, -14.062], [-9.477, 0.531, -13.972], [-14.709, 0.388, -13.993], [-4.09, 0.332, -13.92], [-0.148, 4.324, -12.007], [-13.698, 2.622, -11.877], [-7.869, 4.115, -11.875], [-2.185, 2.827, -11.807], [-5.89, 2.594, -11.772], [-11.636, 4.104, -11.776], [-9.823, 2.357, -11.683], [-4.149, 4.332, -11.712], [-1.967, 1.43, -9.89], [-13.72, 1.382, -9.876], [-15.696, 5.646, -9.928], [-5.915, 1.364, -9.778], [-7.854, 5.544, -9.841], [-11.739, 5.582, -9.825], [-9.783, 1.324, -9.667], [-3.925, 5.686, -9.708], [-13.765, 2.717, -7.886], [-1.943, 2.728, -7.88], [-5.9, 2.723, -7.829], [-9.82, 2.757, -7.776], [-15.718, 4.18, -7.951], [-7.846, 4.156, -7.854], [-11.805, 4.15, -7.865], [-3.918, 4.145, -7.844], [-11.808, 0.04, -5.892], [-13.768, 1.389, -5.915], [-7.853, 0.047, -5.884], [-9.831, 1.37, -5.872], [-3.915, 0.044, -5.881], [-5.884, 1.378, -5.886], [0.004, 0.024, -5.918], [-1.951, 1.387, -5.915], [-11.791, 4.171, -3.931], [-13.756, 2.732, -3.931], [-7.861, 4.171, -3.931], [-9.826, 2.732, -3.931], [-3.93, 4.171, -3.931], [-5.896, 2.732, -3.931], [0.0, 4.171, -3.931], [-1.965, 2.732, -3.931], [-11.791, 0.049, -1.965], [-13.756, 1.39, -1.965], [-7.861, 0.049, -1.965], [-9.826, 1.39, -1.965], [-3.93, 0.049, -1.965], [-5.896, 1.39, -1.965], [0.0, 0.049, -1.965], [-1.965, 1.39, -1.965], [-11.791, 4.171, 0.0], [-13.756, 2.732, 0.0], [-7.861, 4.171, 0.0], [-9.826, 2.732, 0.0], [-3.93, 4.171, 0.0], [-5.896, 2.732, 0.0], [0.0, 4.171, 0.0], [-1.965, 2.732, 0.0], [-11.791, 0.049, 1.965], [-13.756, 1.39, 1.965], [-7.861, 0.049, 1.965], [-9.826, 1.39, 1.965], [-3.93, 0.049, 1.965], [-5.896, 1.39, 1.965], [0.0, 0.049, 1.965], [-1.965, 1.39, 1.965], [-11.791, 4.171, 3.931], [-13.756, 2.732, 3.931], [-7.861, 4.171, 3.931], [-9.826, 2.732, 3.931], [-3.93, 4.171, 3.931], [-5.896, 2.732, 3.931], [0.0, 4.171, 3.931], [-1.965, 2.732, 3.931], [-11.809, 0.04, 5.883], [-13.774, 1.384, 5.913], [-7.87, 0.044, 5.885], [-9.84, 1.374, 5.881], [-3.914, 0.037, 5.894], [-5.891, 1.367, 5.869], [-0.006, 0.02, 5.922], [-1.955, 1.386, 5.914], [-11.803, 4.14, 7.844], [-3.915, 4.147, 7.868], [-7.875, 4.151, 7.854], [-15.725, 4.179, 7.956], [-5.9, 2.755, 7.772], [-9.82, 2.719, 7.824], [-13.779, 2.724, 7.879], [-1.954, 2.713, 7.887], [-11.797, 5.681, 9.705], [-5.94, 1.317, 9.659], [-3.983, 5.581, 9.826], [-7.868, 5.538, 9.84], [-9.806, 1.356, 9.769], [-0.025, 5.642, 9.937], [-2.002, 1.378, 9.879], [-13.753, 1.424, 9.887], [-11.555, 4.322, 11.704], [-5.899, 2.345, 11.676], [-4.1, 4.096, 11.773], [-9.821, 2.585, 11.761], [-13.52, 2.824, 11.801], [-7.849, 4.11, 11.872], [-2.03, 2.624, 11.881], [-15.569, 4.302, 12.005], [-11.638, 0.331, 13.913], [-1.003, 0.397, 13.982], [-6.225, 0.539, 13.948], [-6.124, 3.292, 14.051], [-11.535, 3.083, 14.076], [-8.914, 4.506, 14.109], [-3.5, 4.613, 14.137], [-8.924, 1.768, 14.098], [-14.146, 1.754, 14.156], [-14.15, 4.515, 14.196], [-0.968, 3.138, 14.242], [-3.554, 1.88, 14.235], [-10.009, 0.352, 16.237], [-4.733, 0.442, 16.298], [-15.241, 0.373, 16.353], [-7.338, 4.59, 16.288], [-10.0, 3.126, 16.349], [-12.62, 1.761, 16.352], [-7.328, 1.834, 16.32], [-12.582, 4.52, 16.371], [-4.719, 3.23, 16.406], [-2.076, 4.548, 16.417], [-15.206, 3.151, 16.451], [-2.104, 1.787, 16.435], [-8.479, 0.403, 18.546], [-13.72, 0.373, 18.611], [-3.238, 0.405, 18.633], [-5.835, 1.796, 18.611], [-11.086, 1.758, 18.596], [-0.602, 1.772, 18.682], [-5.842, 4.6, 18.611], [-11.082, 4.556, 18.606], [-0.604, 4.575, 18.679], [-3.2, 3.186, 18.695], [-8.444, 3.189, 18.597], [-13.68, 3.154, 18.677], [-6.927, 3.186, 20.887], [-12.165, 3.155, 20.911], [-1.683, 3.182, 20.973], [-4.34, 4.575, 20.907], [-9.572, 4.553, 20.839], [-14.809, 4.541, 20.924], [-4.337, 1.818, 20.909], [-9.574, 1.794, 20.845], [-14.818, 1.777, 20.918], [-1.73, 0.407, 20.927], [-6.974, 0.406, 20.832], [-12.214, 0.375, 20.85]]}, "structure_relaxed_in_r2scan": {"lattice_angstrom": [[0.0, 5.561, 0.0], [-15.722, 0.0, 0.0], [5.526, 2.781, 39.48]], "species": ["Al", "Al", "Al", "Al", "Al", "Al", "Al", "Al", "Al", "Nb", "Nb", "Nb", "Al", "Nb", "Al", "Al", "Al", "Al", "Al", "Nb", "Nb", "Al", "Al", "Al", "As", "Ga", "As", "Ga", "Ga", "As", "Ga", "As", "P", "P", "Ga", "P", "Ga", "Ga", "P", "Ga", "Ga", "Ga", "Ga", "Ga", "As", "As", "As", "As", "Ga", "P", "Ga", "P", "Ga", "P", "Ga", "P", "As", "Ga", "As", "Ga", "As", "Ga", "As", "Ga", "Ga", "P", "Ga", "P", "Ga", "P", "Ga", "P", "As", "Ga", "As", "Ga", "As", "Ga", "As", "Ga", "Ga", "P", "Ga", "P", "Ga", "P", "Ga", "P", "As", "Ga", "As", "Ga", "As", "Ga", "As", "Ga", "Ga", "P", "Ga", "P", "Ga", "P", "Ga", "P", "As", "As", "As", "As", "Ga", "Ga", "Ga", "Ga", "Ga", "P", "Ga", "Ga", "P", "Ga", "P", "P", "As", "Ga", "As", "Ga", "Ga", "As", "Ga", "As", "Al", "Al", "Al", "Nb", "Nb", "Al", "Al", "Al", "Al", "Al", "Nb", "Al", "Nb", "Nb", "Nb", "Al", "Al", "Al", "Al", "Al", "Al", "Al", "Al", "Al", "Al", "Al", "Al", "Al", "Al", "Al", "Al", "Al", "Al", "Nb", "Nb", "Nb", "Al", "Al", "Al", "Al", "Al", "Al", "Al", "Al", "Al", "Nb", "Nb", "Nb"], "cartesian_positions_angstrom": [[-13.615, 1.768, -16.428], [-0.504, 3.141, -16.432], [-13.626, 4.548, -16.428], [-3.118, 4.511, -16.351], [-11.014, 3.237, -16.383], [-8.38, 1.847, -16.313], [-3.084, 1.737, -16.323], [-5.697, 3.134, -16.303], [-8.38, 4.612, -16.29], [-0.469, 0.359, -16.354], [-10.984, 0.453, -16.297], [-5.696, 0.36, -16.234], [-12.156, 1.898, -14.236], [-14.734, 3.173, -14.269], [-1.533, 4.506, -14.197], [-1.521, 1.772, -14.147], [-6.798, 1.743, -14.064], [-12.226, 4.658, -14.14], [-6.872, 4.549, -14.092], [-4.153, 3.055, -14.067], [-9.617, 3.32, -14.051], [-9.367, 0.565, -13.984], [-14.704, 0.424, -13.966], [-4.048, 0.3, -13.909], [-0.187, 4.301, -11.986], [-13.725, 2.652, -11.89], [-7.867, 4.082, -11.856], [-2.225, 2.848, -11.778], [-5.913, 2.547, -11.76], [-11.65, 4.104, -11.771], [-9.825, 2.373, -11.683], [-4.2, 4.28, -11.671], [-1.983, 1.43, -9.871], [-13.734, 1.388, -9.879], [-15.713, 5.658, -9.942], [-5.921, 1.348, -9.748], [-7.862, 5.54, -9.856], [-11.751, 5.59, -9.834], [-9.796, 1.321, -9.666], [-3.933, 5.68, -9.717], [-13.772, 2.723, -7.894], [-1.947, 2.733, -7.876], [-5.907, 2.725, -7.828], [-9.827, 2.758, -7.786], [-15.722, 4.195, -7.947], [-7.855, 4.158, -7.851], [-11.81, 4.158, -7.862], [-3.926, 4.144, -7.843], [-11.81, 0.046, -5.9], [-13.77, 1.395, -5.91], [-7.855, 0.05, -5.895], [-9.832, 1.376, -5.87], [-3.917, 0.045, -5.893], [-5.887, 1.381, -5.877], [0.002, 0.029, -5.926], [-1.952, 1.39, -5.906], [-11.791, 4.171, -3.931], [-13.756, 2.732, -3.931], [-7.861, 4.171, -3.931], [-9.826, 2.732, -3.931], [-3.93, 4.171, -3.931], [-5.896, 2.732, -3.931], [0.0, 4.171, -3.931], [-1.965, 2.732, -3.931], [-11.791, 0.049, -1.965], [-13.756, 1.39, -1.965], [-7.861, 0.049, -1.965], [-9.826, 1.39, -1.965], [-3.93, 0.049, -1.965], [-5.896, 1.39, -1.965], [0.0, 0.049, -1.965], [-1.965, 1.39, -1.965], [-11.791, 4.171, 0.0], [-13.756, 2.732, 0.0], [-7.861, 4.171, 0.0], [-9.826, 2.732, 0.0], [-3.93, 4.171, 0.0], [-5.896, 2.732, 0.0], [0.0, 4.171, 0.0], [-1.965, 2.732, 0.0], [-11.791, 0.049, 1.965], [-13.756, 1.39, 1.965], [-7.861, 0.049, 1.965], [-9.826, 1.39, 1.965], [-3.93, 0.049, 1.965], [-5.896, 1.39, 1.965], [0.0, 0.049, 1.965], [-1.965, 1.39, 1.965], [-11.791, 4.171, 3.931], [-13.756, 2.732, 3.931], [-7.861, 4.171, 3.931], [-9.826, 2.732, 3.931], [-3.93, 4.171, 3.931], [-5.896, 2.732, 3.931], [0.0, 4.171, 3.931], [-1.965, 2.732, 3.931], [-11.804, 0.046, 5.892], [-13.769, 1.39, 5.906], [-7.866, 0.051, 5.895], [-9.834, 1.381, 5.877], [-3.911, 0.046, 5.9], [-5.888, 1.376, 5.87], [-0.002, 0.029, 5.926], [-1.951, 1.396, 5.91], [-11.795, 4.145, 7.842], [-3.91, 4.159, 7.862], [-7.865, 4.159, 7.85], [-15.719, 4.196, 7.947], [-5.893, 2.76, 7.785], [-9.813, 2.726, 7.826], [-13.773, 2.734, 7.875], [-1.948, 2.724, 7.893], [-11.786, 5.682, 9.715], [-5.924, 1.323, 9.663], [-3.968, 5.593, 9.833], [-7.857, 5.542, 9.855], [-9.798, 1.35, 9.747], [-0.006, 5.66, 9.941], [-1.985, 1.39, 9.879], [-13.736, 1.431, 9.87], [-11.517, 4.284, 11.67], [-5.894, 2.374, 11.681], [-4.069, 4.107, 11.771], [-9.806, 2.549, 11.759], [-13.491, 2.851, 11.776], [-7.851, 4.084, 11.854], [-1.993, 2.657, 11.889], [-15.529, 4.303, 11.984], [-11.668, 0.302, 13.91], [-1.008, 0.426, 13.964], [-6.348, 0.569, 13.981], [-6.096, 3.323, 14.048], [-11.563, 3.057, 14.066], [-8.844, 4.553, 14.091], [-3.487, 4.661, 14.139], [-8.916, 1.745, 14.062], [-14.193, 1.774, 14.146], [-14.182, 4.508, 14.196], [-0.981, 3.174, 14.269], [-3.558, 1.902, 14.235], [-10.017, 0.363, 16.235], [-4.73, 0.457, 16.296], [-15.245, 0.361, 16.353], [-7.334, 4.615, 16.288], [-10.017, 3.137, 16.302], [-12.63, 1.74, 16.322], [-7.334, 1.85, 16.312], [-12.596, 4.514, 16.35], [-4.7, 3.241, 16.382], [-2.088, 4.551, 16.428], [-15.21, 3.143, 16.432], [-2.098, 1.771, 16.428], [-8.49, 0.408, 18.526], [-13.722, 0.37, 18.6], [-3.237, 0.413, 18.627], [-5.846, 1.807, 18.588], [-11.104, 1.76, 18.567], [-0.61, 1.775, 18.67], [-5.84, 4.604, 18.59], [-11.095, 4.557, 18.575], [-0.608, 4.561, 18.671], [-3.21, 3.191, 18.678], [-8.457, 3.192, 18.554], [-13.697, 3.151, 18.649], [-6.95, 3.193, 20.851], [-12.187, 3.15, 20.88], [-1.697, 3.188, 20.955], [-4.342, 4.587, 20.891], [-9.578, 4.555, 20.81], [-14.805, 4.54, 20.913], [-4.348, 1.823, 20.89], [-9.58, 1.78, 20.809], [-14.814, 1.776, 20.905], [-1.732, 0.411, 20.924], [-6.977, 0.41, 20.802], [-12.213, 0.37, 20.831]]}}, {"contact_face": "(001)", "contact_strains_percent": [2.6, -3.4], "area_angstrom2": 87.4, "formula": "Al64As29Ga52Nb18P25", "electron_barrier_eV": 1.01, "hole_barrier_eV": 0.79, "interface_energy_J_per_m2": 1.4, "k_mesh": [6, 2, 1], "largest_force_eV_per_angstrom": 0.137, "relaxation_settled": true, "thickest_mixed_layer_angstrom": 0.4, "contact_atoms": 82, "contact_atoms_over_3.6_angstrom_from_the_semiconductors": 52, "structure_from_the_learned_potential": {"lattice_angstrom": [[0.0, 5.561, 0.0], [-15.722, 0.0, 0.0], [7.84, -0.024, 40.987]], "species": ["Al", "Al", "Al", "Al", "Al", "Nb", "Al", "Nb", "Nb", "Nb", "Nb", "Nb", "P", "Al", "Al", "Al", "Al", "Al", "Al", "Al", "Al", "Al", "Al", "Al", "As", "As", "Ga", "Ga", "Ga", "Ga", "As", "As", "P", "P", "P", "P", "Ga", "Ga", "Ga", "Ga", "Ga", "Ga", "Ga", "Ga", "As", "As", "As", "As", "Ga", "P", "Ga", "P", "Ga", "P", "Ga", "P", "As", "Ga", "As", "Ga", "As", "Ga", "As", "Ga", "Ga", "P", "Ga", "P", "Ga", "P", "Ga", "P", "As", "Ga", "As", "Ga", "As", "Ga", "As", "Ga", "Ga", "P", "Ga", "P", "Ga", "P", "Ga", "P", "As", "Ga", "As", "Ga", "As", "Ga", "As", "Ga", "Ga", "P", "Ga", "P", "Ga", "P", "Ga", "P", "As", "As", "As", "As", "Ga", "Ga", "Ga", "Ga", "Ga", "Ga", "Ga", "Ga", "P", "P", "P", "P", "As", "As", "Ga", "Ga", "Ga", "Ga", "As", "As", "Al", "Al", "Al", "Al", "Al", "Al", "Al", "Al", "Al", "Al", "Al", "As", "Nb", "Nb", "Nb", "Nb", "Nb", "Nb", "Al", "Al", "Al", "Al", "Al", "Al", "Al", "Al", "Al", "Al", "Al", "Al", "Al", "Al", "Al", "Al", "Al", "Al", "Al", "Al", "Al", "Al", "Al", "Al", "Nb", "Nb", "Nb", "Nb", "Nb", "Nb", "Al", "Al", "Al", "Al", "Al", "Al", "Al", "Al", "Al", "Al", "Al", "Al"], "cartesian_positions_angstrom": [[-13.173, 0.405, -16.34], [-10.568, 3.085, -16.262], [-2.694, 0.441, -16.204], [-7.94, 0.344, -16.213], [-5.326, 3.127, -16.198], [-10.536, 0.262, -16.221], [-0.075, 3.169, -16.169], [-7.966, 3.134, -16.182], [-5.323, 0.351, -16.172], [-13.18, 3.207, -16.185], [-2.702, 3.217, -16.157], [-0.056, 0.397, -16.16], [-11.857, 1.731, -14.481], [-6.644, 4.503, -14.186], [-6.674, 1.715, -14.13], [-1.372, 4.597, -14.146], [-9.251, 4.452, -14.153], [-14.495, 4.526, -14.147], [-4.036, 1.846, -14.106], [-3.982, 4.674, -14.12], [-1.402, 1.734, -14.091], [-9.378, 1.675, -14.095], [-11.928, 4.806, -14.089], [-14.316, 1.665, -14.056], [-7.786, 4.26, -11.89], [-0.068, 4.302, -11.878], [-5.846, 2.562, -11.829], [-9.748, 2.62, -11.803], [-13.866, 2.628, -11.785], [-1.937, 2.582, -11.764], [-11.786, 4.053, -11.773], [-3.917, 4.091, -11.736], [-9.807, 1.378, -9.805], [-5.881, 1.376, -9.795], [-13.759, 1.397, -9.782], [-1.963, 1.385, -9.755], [-11.794, 5.609, -9.878], [-7.84, 5.636, -9.844], [0.001, 5.656, -9.822], [-3.917, 5.61, -9.81], [-9.827, 2.731, -7.848], [-5.889, 2.737, -7.842], [-13.74, 2.738, -7.83], [-1.962, 2.745, -7.815], [-7.858, 4.159, -7.9], [-15.712, 4.161, -7.892], [-11.782, 4.18, -7.889], [-3.928, 4.169, -7.853], [-11.785, 0.04, -5.9], [-13.752, 1.382, -5.887], [-7.861, 0.033, -5.908], [-9.822, 1.384, -5.895], [-3.932, 0.05, -5.886], [-5.9, 1.384, -5.894], [0.007, 0.036, -5.905], [-1.96, 1.379, -5.883], [-11.791, 4.171, -3.931], [-13.756, 2.732, -3.931], [-7.861, 4.171, -3.931], [-9.826, 2.732, -3.931], [-3.93, 4.171, -3.931], [-5.896, 2.732, -3.931], [0.0, 4.171, -3.931], [-1.965, 2.732, -3.931], [-11.791, 0.049, -1.965], [-13.756, 1.39, -1.965], [-7.861, 0.049, -1.965], [-9.826, 1.39, -1.965], [-3.93, 0.049, -1.965], [-5.896, 1.39, -1.965], [0.0, 0.049, -1.965], [-1.965, 1.39, -1.965], [-11.791, 4.171, 0.0], [-13.756, 2.732, 0.0], [-7.861, 4.171, 0.0], [-9.826, 2.732, 0.0], [-3.93, 4.171, 0.0], [-5.896, 2.732, 0.0], [0.0, 4.171, 0.0], [-1.965, 2.732, 0.0], [-11.791, 0.049, 1.965], [-13.756, 1.39, 1.965], [-7.861, 0.049, 1.965], [-9.826, 1.39, 1.965], [-3.93, 0.049, 1.965], [-5.896, 1.39, 1.965], [0.0, 0.049, 1.965], [-1.965, 1.39, 1.965], [-11.791, 4.171, 3.931], [-13.756, 2.732, 3.931], [-7.861, 4.171, 3.931], [-9.826, 2.732, 3.931], [-3.93, 4.171, 3.931], [-5.896, 2.732, 3.931], [0.0, 4.171, 3.931], [-1.965, 2.732, 3.931], [-11.799, 0.047, 5.888], [-13.767, 1.381, 5.891], [-7.86, 0.032, 5.908], [-9.827, 1.377, 5.88], [-3.932, 0.036, 5.903], [-5.898, 1.38, 5.885], [-0.007, 0.03, 5.91], [-1.968, 1.381, 5.892], [-11.799, 4.166, 7.854], [-3.934, 4.174, 7.89], [-7.865, 4.155, 7.893], [-0.007, 4.152, 7.9], [-9.836, 2.741, 7.812], [-5.891, 2.732, 7.83], [-13.759, 2.734, 7.838], [-1.978, 2.725, 7.847], [-11.794, 5.61, 9.81], [-7.883, 5.649, 9.824], [-15.71, 5.628, 9.844], [-3.951, 5.6, 9.884], [-9.843, 1.384, 9.755], [-5.919, 1.381, 9.777], [-13.757, 1.372, 9.791], [-1.958, 1.362, 9.799], [-11.803, 4.099, 11.738], [-3.946, 4.018, 11.751], [-9.832, 2.588, 11.762], [-6.042, 2.618, 11.774], [-1.895, 2.602, 11.798], [-13.713, 2.56, 11.822], [-7.955, 4.3, 11.881], [-15.655, 4.25, 11.891], [-6.575, 1.666, 14.055], [-4.067, 4.657, 14.1], [-1.448, 1.642, 14.091], [-9.304, 1.711, 14.087], [-11.857, 4.648, 14.13], [-11.91, 1.821, 14.111], [-1.392, 4.414, 14.146], [-6.659, 4.517, 14.15], [-14.523, 1.693, 14.13], [-9.258, 4.574, 14.152], [-14.51, 4.482, 14.19], [-4.024, 1.717, 14.304], [-7.943, 0.373, 16.165], [-10.585, 3.197, 16.168], [-13.197, 0.333, 16.18], [-5.354, 3.19, 16.184], [-0.109, 3.113, 16.187], [-2.684, 0.233, 16.2], [-7.965, 3.147, 16.171], [-13.201, 3.106, 16.207], [-0.09, 0.319, 16.215], [-10.574, 0.419, 16.214], [-2.721, 3.054, 16.259], [-5.332, 0.383, 16.307], [-6.654, 1.773, 18.353], [-4.026, 4.498, 18.364], [-11.886, 1.759, 18.358], [-9.269, 4.553, 18.351], [-1.401, 1.688, 18.358], [-14.504, 4.511, 18.36], [-6.657, 4.534, 18.367], [-4.025, 1.72, 18.369], [-11.886, 4.538, 18.358], [-9.268, 1.774, 18.35], [-1.399, 4.481, 18.372], [-14.502, 1.729, 18.361], [-7.963, 0.372, 20.493], [-5.344, 3.137, 20.484], [-13.194, 0.35, 20.497], [-10.58, 3.156, 20.498], [-2.715, 0.311, 20.484], [-0.094, 3.108, 20.491], [-10.575, 0.376, 20.498], [-7.964, 3.149, 20.495], [-0.089, 0.33, 20.493], [-13.195, 3.129, 20.498], [-5.34, 0.359, 20.489], [-2.718, 3.084, 20.487], [-9.267, 1.773, 22.643], [-6.658, 4.532, 22.612], [-14.506, 1.729, 22.63], [-11.887, 4.536, 22.639], [-4.024, 1.722, 22.594], [-1.4, 4.48, 22.602], [-9.268, 4.552, 22.644], [-6.654, 1.776, 22.627], [-14.506, 4.509, 22.632], [-11.887, 1.757, 22.638], [-4.025, 4.493, 22.605], [-1.404, 1.688, 22.619]]}, "structure_relaxed_in_r2scan": {"lattice_angstrom": [[0.0, 5.561, 0.0], [-15.722, 0.0, 0.0], [7.841, -0.02, 41.028]], "species": ["Al", "Al", "Al", "Al", "Al", "Nb", "Al", "Nb", "Nb", "Nb", "Nb", "Nb", "P", "Al", "Al", "Al", "Al", "Al", "Al", "Al", "Al", "Al", "Al", "Al", "As", "As", "Ga", "Ga", "Ga", "Ga", "As", "As", "P", "P", "P", "P", "Ga", "Ga", "Ga", "Ga", "Ga", "Ga", "Ga", "Ga", "As", "As", "As", "As", "Ga", "P", "Ga", "P", "Ga", "P", "Ga", "P", "As", "Ga", "As", "Ga", "As", "Ga", "As", "Ga", "Ga", "P", "Ga", "P", "Ga", "P", "Ga", "P", "As", "Ga", "As", "Ga", "As", "Ga", "As", "Ga", "Ga", "P", "Ga", "P", "Ga", "P", "Ga", "P", "As", "Ga", "As", "Ga", "As", "Ga", "As", "Ga", "Ga", "P", "Ga", "P", "Ga", "P", "Ga", "P", "As", "As", "As", "As", "Ga", "Ga", "Ga", "Ga", "Ga", "Ga", "Ga", "Ga", "P", "P", "P", "P", "As", "As", "Ga", "Ga", "Ga", "Ga", "As", "As", "Al", "Al", "Al", "Al", "Al", "Al", "Al", "Al", "Al", "Al", "Al", "As", "Nb", "Nb", "Nb", "Nb", "Nb", "Nb", "Al", "Al", "Al", "Al", "Al", "Al", "Al", "Al", "Al", "Al", "Al", "Al", "Al", "Al", "Al", "Al", "Al", "Al", "Al", "Al", "Al", "Al", "Al", "Al", "Nb", "Nb", "Nb", "Nb", "Nb", "Nb", "Al", "Al", "Al", "Al", "Al", "Al", "Al", "Al", "Al", "Al", "Al", "Al"], "cartesian_positions_angstrom": [[-13.146, 0.47, -16.314], [-10.577, 3.049, -16.254], [-2.681, 0.439, -16.213], [-7.922, 0.327, -16.195], [-5.322, 3.14, -16.178], [-10.501, 0.221, -16.208], [-0.074, 3.215, -16.128], [-7.949, 3.116, -16.186], [-5.306, 0.366, -16.22], [-13.206, 3.284, -16.191], [-2.705, 3.213, -16.199], [-0.055, 0.441, -16.181], [-11.86, 1.75, -14.482], [-6.643, 4.528, -14.166], [-6.653, 1.692, -14.13], [-1.367, 4.603, -14.147], [-9.238, 4.433, -14.134], [-14.501, 4.588, -14.132], [-4.013, 1.828, -14.194], [-3.975, 4.67, -14.138], [-1.39, 1.77, -14.115], [-9.335, 1.643, -14.104], [-11.921, 4.811, -14.072], [-14.33, 1.748, -14.094], [-7.821, 4.251, -11.889], [-0.055, 4.368, -11.862], [-5.925, 2.527, -11.82], [-9.762, 2.565, -11.81], [-13.886, 2.625, -11.792], [-1.886, 2.602, -11.781], [-11.793, 4.037, -11.754], [-3.952, 4.031, -11.759], [-9.815, 1.361, -9.784], [-5.89, 1.342, -9.782], [-13.758, 1.409, -9.773], [-1.972, 1.398, -9.762], [-11.802, 5.608, -9.876], [-7.854, 5.609, -9.83], [0.0, 5.68, -9.798], [-3.911, 5.587, -9.846], [-9.835, 2.723, -7.843], [-5.886, 2.721, -7.848], [-13.741, 2.746, -7.826], [-1.973, 2.746, -7.82], [-7.86, 4.139, -7.886], [-15.718, 4.163, -7.88], [-11.784, 4.185, -7.88], [-3.933, 4.173, -7.86], [-11.787, 0.045, -5.899], [-13.753, 1.386, -5.883], [-7.86, 0.034, -5.913], [-9.824, 1.383, -5.886], [-3.932, 0.05, -5.894], [-5.897, 1.384, -5.888], [0.004, 0.041, -5.906], [-1.963, 1.383, -5.881], [-11.791, 4.171, -3.931], [-13.756, 2.732, -3.931], [-7.861, 4.171, -3.931], [-9.826, 2.732, -3.931], [-3.93, 4.171, -3.931], [-5.896, 2.732, -3.931], [0.0, 4.171, -3.931], [-1.965, 2.732, -3.931], [-11.791, 0.049, -1.965], [-13.756, 1.39, -1.965], [-7.861, 0.049, -1.965], [-9.826, 1.39, -1.965], [-3.93, 0.049, -1.965], [-5.896, 1.39, -1.965], [0.0, 0.049, -1.965], [-1.965, 1.39, -1.965], [-11.791, 4.171, 0.0], [-13.756, 2.732, 0.0], [-7.861, 4.171, 0.0], [-9.826, 2.732, 0.0], [-3.93, 4.171, 0.0], [-5.896, 2.732, 0.0], [0.0, 4.171, 0.0], [-1.965, 2.732, 0.0], [-11.791, 0.049, 1.965], [-13.756, 1.39, 1.965], [-7.861, 0.049, 1.965], [-9.826, 1.39, 1.965], [-3.93, 0.049, 1.965], [-5.896, 1.39, 1.965], [0.0, 0.049, 1.965], [-1.965, 1.39, 1.965], [-11.791, 4.171, 3.931], [-13.756, 2.732, 3.931], [-7.861, 4.171, 3.931], [-9.826, 2.732, 3.931], [-3.93, 4.171, 3.931], [-5.896, 2.732, 3.931], [0.0, 4.171, 3.931], [-1.965, 2.732, 3.931], [-11.798, 0.049, 5.893], [-13.762, 1.382, 5.886], [-7.861, 0.041, 5.905], [-9.828, 1.382, 5.879], [-3.931, 0.042, 5.9], [-5.896, 1.385, 5.883], [-0.004, 0.032, 5.914], [-1.968, 1.382, 5.885], [-11.801, 4.172, 7.859], [-3.931, 4.183, 7.882], [-7.867, 4.159, 7.875], [-0.005, 4.132, 7.883], [-9.843, 2.745, 7.816], [-5.888, 2.744, 7.826], [-13.752, 2.718, 7.845], [-1.982, 2.719, 7.843], [-11.782, 5.585, 9.846], [-7.88, 5.678, 9.787], [-15.719, 5.601, 9.825], [-3.954, 5.607, 9.881], [-9.847, 1.401, 9.76], [-5.915, 1.403, 9.772], [-13.759, 1.338, 9.777], [-1.959, 1.349, 9.778], [-11.827, 4.031, 11.76], [-3.948, 4.006, 11.734], [-9.761, 2.605, 11.78], [-6.072, 2.622, 11.786], [-1.895, 2.553, 11.802], [-13.794, 2.521, 11.815], [-7.939, 4.384, 11.861], [-15.683, 4.245, 11.888], [-6.586, 1.756, 14.093], [-4.055, 4.653, 14.088], [-1.416, 1.626, 14.096], [-9.294, 1.752, 14.117], [-11.849, 4.658, 14.143], [-11.891, 1.817, 14.203], [-1.375, 4.419, 14.137], [-6.659, 4.58, 14.138], [-14.505, 1.679, 14.134], [-9.244, 4.578, 14.15], [-14.51, 4.514, 14.17], [-4.028, 1.731, 14.291], [-7.943, 0.42, 16.188], [-10.586, 3.196, 16.208], [-13.182, 0.35, 16.226], [-5.368, 3.244, 16.197], [-0.094, 3.102, 16.192], [-2.659, 0.223, 16.196], [-7.96, 3.196, 16.131], [-13.196, 3.125, 16.193], [-0.076, 0.312, 16.202], [-10.563, 0.421, 16.223], [-2.722, 3.044, 16.245], [-5.316, 0.431, 16.276], [-6.644, 1.815, 18.357], [-4.02, 4.517, 18.359], [-11.88, 1.765, 18.382], [-9.258, 4.569, 18.365], [-1.4, 1.684, 18.366], [-14.5, 4.52, 18.372], [-6.644, 4.575, 18.371], [-4.022, 1.738, 18.356], [-11.88, 4.547, 18.372], [-9.256, 1.79, 18.366], [-1.397, 4.481, 18.375], [-14.5, 1.74, 18.373], [-7.947, 0.403, 20.515], [-5.334, 3.164, 20.509], [-13.188, 0.364, 20.518], [-10.573, 3.159, 20.518], [-2.712, 0.323, 20.51], [-0.093, 3.11, 20.515], [-10.567, 0.369, 20.519], [-7.956, 3.186, 20.516], [-0.088, 0.328, 20.515], [-13.195, 3.154, 20.518], [-5.333, 0.382, 20.51], [-2.71, 3.104, 20.509], [-9.256, 1.787, 22.669], [-6.644, 4.578, 22.656], [-14.503, 1.74, 22.661], [-11.882, 4.545, 22.666], [-4.021, 1.74, 22.656], [-1.398, 4.475, 22.648], [-9.257, 4.568, 22.671], [-6.643, 1.824, 22.672], [-14.502, 4.518, 22.663], [-11.882, 1.763, 22.655], [-4.02, 4.516, 22.661], [-1.402, 1.676, 22.661]]}}, {"contact_face": "(001)", "contact_strains_percent": [2.5, -3.3], "area_angstrom2": 87.4, "formula": "Al65As28Ga51Nb18P24", "electron_barrier_eV": 0.71, "hole_barrier_eV": 1.1, "interface_energy_J_per_m2": 1.57, "k_mesh": [4, 2, 1], "largest_force_eV_per_angstrom": 0.094, "relaxation_settled": true, "thickest_mixed_layer_angstrom": 0.1, "contact_atoms": 83, "contact_atoms_over_3.6_angstrom_from_the_semiconductors": 60, "structure_from_the_learned_potential": {"lattice_angstrom": [[7.861, 0.0, 0.0], [0.0, 11.122, 0.0], [-0.029, 0.069, 40.706]], "species": ["Nb", "Nb", "Al", "Al", "Al", "Al", "Al", "Al", "Nb", "Nb", "Nb", "Nb", "Al", "Al", "Al", "Al", "Al", "Al", "Al", "Al", "Al", "Al", "As", "As", "Ga", "Al", "Ga", "Ga", "As", "As", "P", "P", "Ga", "Ga", "P", "P", "Ga", "Ga", "Ga", "Ga", "Ga", "Ga", "As", "As", "As", "As", "Ga", "P", "Ga", "P", "Ga", "P", "Ga", "P", "As", "Ga", "As", "Ga", "As", "Ga", "As", "Ga", "Ga", "P", "Ga", "P", "Ga", "P", "Ga", "P", "As", "Ga", "As", "Ga", "As", "Ga", "As", "Ga", "Ga", "P", "Ga", "P", "Ga", "P", "Ga", "P", "As", "Ga", "As", "Ga", "As", "Ga", "As", "Ga", "Ga", "P", "Ga", "P", "Ga", "P", "Ga", "P", "As", "As", "As", "As", "Ga", "Ga", "Ga", "Ga", "Ga", "Ga", "Ga", "Ga", "P", "P", "P", "P", "Ga", "As", "Ga", "As", "Ga", "Ga", "As", "As", "Al", "Al", "Al", "Al", "Al", "Al", "Al", "Al", "Al", "Al", "Al", "Al", "Nb", "Nb", "Nb", "Nb", "Nb", "Nb", "Al", "Al", "Al", "Al", "Al", "Al", "Al", "Al", "Al", "Al", "Al", "Al", "Al", "Al", "Al", "Al", "Al", "Al", "Al", "Al", "Al", "Al", "Al", "Al", "Nb", "Nb", "Nb", "Nb", "Nb", "Nb", "Al", "Al", "Al", "Al", "Al", "Al", "Al", "Al", "Al", "Al", "Al", "Al"], "cartesian_positions_angstrom": [[4.906, 8.777, -16.138], [0.975, 8.776, -16.137], [2.944, 7.016, -15.959], [6.861, 3.206, -15.917], [2.932, 3.213, -15.917], [6.876, 7.019, -15.946], [6.86, 10.541, -15.922], [2.929, 10.539, -15.921], [0.936, 1.286, -15.864], [4.86, 1.288, -15.86], [0.992, 5.128, -15.869], [4.928, 5.132, -15.862], [0.966, 3.198, -13.933], [4.893, 3.202, -13.927], [4.843, 7.259, -13.914], [0.924, 7.251, -13.904], [4.987, 10.126, -13.813], [1.054, 10.115, -13.808], [6.908, 5.261, -13.819], [2.845, 1.226, -13.792], [6.777, 1.227, -13.789], [2.973, 5.294, -13.802], [7.082, 10.205, -12.155], [3.161, 10.213, -12.142], [6.615, 7.703, -12.116], [2.714, 7.74, -12.064], [2.06, 2.594, -11.64], [5.995, 2.592, -11.637], [7.814, 4.175, -11.687], [3.881, 4.176, -11.686], [6.101, 6.957, -9.863], [2.17, 6.96, -9.849], [7.619, 11.158, -9.893], [3.691, 11.167, -9.881], [1.749, 1.366, -9.706], [5.682, 1.366, -9.703], [0.194, 5.634, -9.747], [4.132, 5.631, -9.743], [5.945, 8.293, -7.895], [2.014, 8.295, -7.883], [1.927, 2.738, -7.782], [5.861, 2.739, -7.781], [0.023, 9.717, -7.937], [3.954, 9.716, -7.934], [7.855, 4.168, -7.821], [3.924, 4.165, -7.82], [7.879, 0.02, -5.919], [5.883, 6.965, -5.914], [7.846, 5.624, -5.874], [5.914, 1.361, -5.873], [3.95, 0.02, -5.918], [1.952, 6.963, -5.909], [3.917, 5.624, -5.874], [1.984, 1.36, -5.873], [7.861, 9.732, -3.931], [5.896, 8.293, -3.931], [7.861, 4.171, -3.931], [5.896, 2.732, -3.931], [3.93, 9.732, -3.931], [1.965, 8.293, -3.931], [3.93, 4.171, -3.931], [1.965, 2.732, -3.931], [7.861, 0.049, -1.965], [5.896, 6.951, -1.965], [7.861, 5.61, -1.965], [5.896, 1.39, -1.965], [3.93, 0.049, -1.965], [1.965, 6.951, -1.965], [3.93, 5.61, -1.965], [1.965, 1.39, -1.965], [7.861, 9.732, 0.0], [5.896, 8.293, 0.0], [7.861, 4.171, 0.0], [5.896, 2.732, 0.0], [3.93, 9.732, 0.0], [1.965, 8.293, 0.0], [3.93, 4.171, 0.0], [1.965, 2.732, 0.0], [7.861, 0.049, 1.965], [5.896, 6.951, 1.965], [7.861, 5.61, 1.965], [5.896, 1.39, 1.965], [3.93, 0.049, 1.965], [1.965, 6.951, 1.965], [3.93, 5.61, 1.965], [1.965, 1.39, 1.965], [7.861, 9.732, 3.931], [5.896, 8.293, 3.931], [7.861, 4.171, 3.931], [5.896, 2.732, 3.931], [3.93, 9.732, 3.931], [1.965, 8.293, 3.931], [3.93, 4.171, 3.931], [1.965, 2.732, 3.931], [7.86, 0.039, 5.895], [5.888, 6.941, 5.893], [7.853, 5.6, 5.894], [5.896, 1.379, 5.893], [3.93, 0.039, 5.895], [1.957, 6.941, 5.893], [3.923, 5.6, 5.894], [1.965, 1.379, 5.893], [7.855, 4.155, 7.874], [3.925, 4.155, 7.874], [-0.005, 9.72, 7.879], [3.925, 9.72, 7.879], [1.969, 8.293, 7.833], [5.899, 8.293, 7.833], [1.952, 2.728, 7.836], [5.882, 2.728, 7.836], [0.075, 5.608, 9.82], [4.005, 5.608, 9.82], [7.772, 11.169, 9.827], [3.842, 11.169, 9.827], [5.966, 6.931, 9.789], [2.036, 6.931, 9.789], [1.881, 1.368, 9.798], [5.811, 1.368, 9.798], [5.769, 8.12, 11.785], [7.82, 4.201, 11.831], [1.838, 8.12, 11.785], [3.889, 4.201, 11.831], [2.078, 2.574, 11.792], [6.008, 2.574, 11.792], [3.924, 9.753, 11.853], [-0.006, 9.753, 11.853], [6.919, 5.184, 14.042], [2.988, 5.184, 14.042], [4.929, 7.001, 14.027], [0.999, 7.001, 14.027], [6.744, 1.408, 14.032], [2.814, 1.408, 14.032], [0.94, 10.684, 14.062], [4.871, 10.684, 14.062], [0.951, 3.265, 14.145], [4.882, 3.265, 14.145], [2.931, 8.793, 14.161], [6.862, 8.793, 14.161], [4.922, 5.142, 16.096], [0.992, 5.142, 16.096], [0.951, 8.844, 16.121], [4.881, 8.844, 16.121], [0.891, 1.421, 16.124], [4.822, 1.421, 16.124], [2.907, 3.275, 16.148], [6.837, 3.275, 16.148], [6.818, 10.702, 16.168], [2.888, 10.702, 16.168], [6.871, 6.981, 16.201], [2.94, 6.981, 16.201], [4.883, 6.975, 18.303], [4.871, 3.277, 18.304], [4.863, 10.709, 18.302], [0.952, 6.975, 18.303], [0.941, 3.277, 18.304], [0.932, 10.71, 18.301], [6.841, 8.846, 18.308], [6.85, 5.118, 18.311], [6.827, 1.437, 18.313], [2.91, 8.846, 18.308], [2.919, 5.118, 18.311], [2.897, 1.437, 18.313], [4.874, 8.844, 20.43], [4.876, 5.12, 20.472], [4.87, 1.438, 20.474], [0.943, 8.844, 20.43], [0.946, 5.12, 20.471], [0.94, 1.438, 20.474], [2.905, 10.715, 20.418], [2.912, 6.97, 20.416], [2.909, 3.282, 20.471], [6.836, 10.715, 20.418], [6.842, 6.97, 20.416], [6.839, 3.282, 20.472], [2.906, 8.843, 22.536], [2.91, 5.137, 22.625], [2.9, 1.417, 22.632], [6.837, 8.843, 22.537], [6.841, 5.138, 22.626], [6.831, 1.416, 22.632], [4.869, 10.697, 22.57], [4.877, 6.988, 22.557], [4.871, 3.275, 22.66], [0.939, 10.696, 22.57], [0.945, 6.988, 22.557], [0.939, 3.275, 22.658]]}, "structure_relaxed_in_r2scan": {"lattice_angstrom": [[7.861, 0.0, 0.0], [0.0, 11.122, 0.0], [-0.023, 0.075, 40.743]], "species": ["Nb", "Nb", "Al", "Al", "Al", "Al", "Al", "Al", "Nb", "Nb", "Nb", "Nb", "Al", "Al", "Al", "Al", "Al", "Al", "Al", "Al", "Al", "Al", "As", "As", "Ga", "Al", "Ga", "Ga", "As", "As", "P", "P", "Ga", "Ga", "P", "P", "Ga", "Ga", "Ga", "Ga", "Ga", "Ga", "As", "As", "As", "As", "Ga", "P", "Ga", "P", "Ga", "P", "Ga", "P", "As", "Ga", "As", "Ga", "As", "Ga", "As", "Ga", "Ga", "P", "Ga", "P", "Ga", "P", "Ga", "P", "As", "Ga", "As", "Ga", "As", "Ga", "As", "Ga", "Ga", "P", "Ga", "P", "Ga", "P", "Ga", "P", "As", "Ga", "As", "Ga", "As", "Ga", "As", "Ga", "Ga", "P", "Ga", "P", "Ga", "P", "Ga", "P", "As", "As", "As", "As", "Ga", "Ga", "Ga", "Ga", "Ga", "Ga", "Ga", "Ga", "P", "P", "P", "P", "Ga", "As", "Ga", "As", "Ga", "Ga", "As", "As", "Al", "Al", "Al", "Al", "Al", "Al", "Al", "Al", "Al", "Al", "Al", "Al", "Nb", "Nb", "Nb", "Nb", "Nb", "Nb", "Al", "Al", "Al", "Al", "Al", "Al", "Al", "Al", "Al", "Al", "Al", "Al", "Al", "Al", "Al", "Al", "Al", "Al", "Al", "Al", "Al", "Al", "Al", "Al", "Nb", "Nb", "Nb", "Nb", "Nb", "Nb", "Al", "Al", "Al", "Al", "Al", "Al", "Al", "Al", "Al", "Al", "Al", "Al"], "cartesian_positions_angstrom": [[4.897, 8.779, -16.136], [0.967, 8.777, -16.134], [2.94, 7.018, -15.983], [6.848, 3.227, -15.891], [2.918, 3.228, -15.895], [6.869, 7.015, -15.975], [6.847, 10.549, -15.953], [2.916, 10.548, -15.952], [0.925, 1.308, -15.868], [4.851, 1.31, -15.863], [0.988, 5.134, -15.877], [4.911, 5.135, -15.88], [0.946, 3.214, -13.93], [4.879, 3.22, -13.924], [4.854, 7.286, -13.926], [0.907, 7.272, -13.923], [4.954, 10.17, -13.86], [1.024, 10.158, -13.851], [6.903, 5.273, -13.824], [2.831, 1.233, -13.805], [6.762, 1.237, -13.804], [2.969, 5.322, -13.805], [7.078, 10.201, -12.166], [3.163, 10.203, -12.151], [6.621, 7.69, -12.102], [2.704, 7.725, -12.075], [2.093, 2.566, -11.647], [6.031, 2.558, -11.642], [7.819, 4.181, -11.684], [3.888, 4.181, -11.688], [6.118, 6.956, -9.846], [2.186, 6.96, -9.846], [7.615, 11.151, -9.908], [3.686, 11.159, -9.894], [1.744, 1.358, -9.699], [5.678, 1.356, -9.692], [0.216, 5.637, -9.739], [4.154, 5.638, -9.738], [5.947, 8.29, -7.889], [2.017, 8.292, -7.884], [1.928, 2.728, -7.787], [5.86, 2.73, -7.785], [0.027, 9.718, -7.934], [3.958, 9.719, -7.929], [7.855, 4.16, -7.821], [3.923, 4.158, -7.823], [7.883, 0.022, -5.927], [5.881, 6.962, -5.904], [7.844, 5.622, -5.885], [5.917, 1.363, -5.864], [3.952, 0.024, -5.925], [1.95, 6.962, -5.903], [3.914, 5.622, -5.886], [1.986, 1.362, -5.865], [7.861, 9.732, -3.931], [5.896, 8.293, -3.931], [7.861, 4.171, -3.931], [5.896, 2.732, -3.931], [3.93, 9.732, -3.931], [1.965, 8.293, -3.931], [3.93, 4.171, -3.931], [1.965, 2.732, -3.931], [7.861, 0.049, -1.965], [5.896, 6.951, -1.965], [7.861, 5.61, -1.965], [5.896, 1.39, -1.965], [3.93, 0.049, -1.965], [1.965, 6.951, -1.965], [3.93, 5.61, -1.965], [1.965, 1.39, -1.965], [7.861, 9.732, 0.0], [5.896, 8.293, 0.0], [7.861, 4.171, 0.0], [5.896, 2.732, 0.0], [3.93, 9.732, 0.0], [1.965, 8.293, 0.0], [3.93, 4.171, 0.0], [1.965, 2.732, 0.0], [7.861, 0.049, 1.965], [5.896, 6.951, 1.965], [7.861, 5.61, 1.965], [5.896, 1.39, 1.965], [3.93, 0.049, 1.965], [1.965, 6.951, 1.965], [3.93, 5.61, 1.965], [1.965, 1.39, 1.965], [7.861, 9.732, 3.931], [5.896, 8.293, 3.931], [7.861, 4.171, 3.931], [5.896, 2.732, 3.931], [3.93, 9.732, 3.931], [1.965, 8.293, 3.931], [3.93, 4.171, 3.931], [1.965, 2.732, 3.931], [7.871, 0.038, 5.901], [5.89, 6.939, 5.884], [7.855, 5.599, 5.9], [5.906, 1.375, 5.877], [3.94, 0.038, 5.901], [1.959, 6.939, 5.884], [3.925, 5.599, 5.9], [1.976, 1.375, 5.877], [7.867, 4.142, 7.857], [3.937, 4.142, 7.857], [0.002, 9.714, 7.868], [3.932, 9.714, 7.868], [1.976, 8.285, 7.836], [5.906, 8.285, 7.836], [1.964, 2.712, 7.83], [5.894, 2.712, 7.83], [0.106, 5.582, 9.814], [4.037, 5.582, 9.814], [7.778, 11.158, 9.825], [3.848, 11.158, 9.825], [5.994, 6.904, 9.762], [2.063, 6.904, 9.762], [1.887, 1.358, 9.771], [5.818, 1.358, 9.771], [5.774, 8.079, 11.78], [7.829, 4.185, 11.835], [1.844, 8.079, 11.78], [3.899, 4.185, 11.835], [2.107, 2.524, 11.808], [6.037, 2.524, 11.809], [3.941, 9.719, 11.825], [0.011, 9.719, 11.825], [6.944, 5.193, 14.046], [3.014, 5.192, 14.046], [4.929, 7.04, 14.04], [0.999, 7.04, 14.04], [6.724, 1.404, 14.044], [2.794, 1.404, 14.044], [0.908, 10.707, 14.046], [4.839, 10.707, 14.046], [0.956, 3.287, 14.164], [4.885, 3.286, 14.164], [2.915, 8.854, 14.166], [6.846, 8.853, 14.166], [4.919, 5.17, 16.129], [0.988, 5.171, 16.129], [0.936, 8.868, 16.154], [4.867, 8.868, 16.154], [0.887, 1.441, 16.164], [4.818, 1.441, 16.165], [2.904, 3.298, 16.115], [6.834, 3.298, 16.115], [6.803, 10.723, 16.165], [2.873, 10.723, 16.165], [6.862, 7.01, 16.207], [2.932, 7.01, 16.206], [4.88, 6.995, 18.315], [4.87, 3.295, 18.306], [4.858, 10.725, 18.314], [0.95, 6.995, 18.315], [0.94, 3.295, 18.306], [0.927, 10.726, 18.313], [6.836, 8.864, 18.336], [6.845, 5.135, 18.332], [6.824, 1.462, 18.341], [2.905, 8.864, 18.336], [2.914, 5.135, 18.331], [2.894, 1.462, 18.341], [4.869, 8.858, 20.473], [4.872, 5.138, 20.49], [4.866, 1.455, 20.492], [0.938, 8.858, 20.473], [0.942, 5.138, 20.49], [0.936, 1.455, 20.492], [2.899, 10.733, 20.442], [2.908, 6.981, 20.441], [2.904, 3.299, 20.497], [6.829, 10.733, 20.443], [6.84, 6.98, 20.443], [6.834, 3.299, 20.498], [2.903, 8.86, 22.563], [2.911, 5.153, 22.641], [2.899, 1.434, 22.639], [6.834, 8.858, 22.565], [6.839, 5.153, 22.641], [6.829, 1.434, 22.64], [4.864, 10.709, 22.61], [4.874, 7.004, 22.599], [4.868, 3.298, 22.69], [0.934, 10.708, 22.61], [0.944, 7.005, 22.599], [0.939, 3.298, 22.69]]}}], "notes_on_the_results": {"notes": ["the search could add or remove atoms at the chemical potentials given, as if from a reservoir, and the interface energy includes what that gained; had the two crystals been their only source, with pure elements left over or the alloy's proportions shifted, the same cells would give 1.68 J/m², or less if those elements reacted in turn"]}, "run_times": ["structure search with the learned potential PET-MAD, 3 runs (176 to 188 atoms): 697 to 942 s each on 16 vCPUs (AMD EPYC, Intel Xeon).", "r²SCAN relaxation in our DFT code, 3 runs (176 to 188 atoms): 418 to 627 s each on 16 vCPUs (AMD EPYC, Intel Xeon).", "r²SCAN single point in our DFT code (176 atoms): 851 s on 16 vCPUs (AMD EPYC).", "r²SCAN single point in our DFT code (188 atoms): 170 s on 60 vCPUs (AMD EPYC).", "r²SCAN single point in our DFT code (186 atoms): 198 s on 16 vCPUs (AMD EPYC)."]}